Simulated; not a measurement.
{"formula": "Mg3TeSe2", "space_group": "Cc", "property": "point defect", "of": {"defect": "interstitial Te"}, "method": {"name": "DD-RSH-CAM supercell at one k-point, with the atoms held where r²SCAN+rVV10 left them after a search in PBEsol, and corrected for its size", "program": "VASP 6.6.1, with our DFT code for the band gap and the permittivities, and pydefect 0.10.1 for the correction", "known_error": "This sort of defect wasn't checked systematically, but donors' levels deeper than 0.1 eV were 0.4 eV from measured ones on average, and anion vacancies' 0.2 eV."}, "notes": ["Charges from +4 to −2 were calculated, in a supercell of 48 atoms whose images lie 11.4 Å apart. There, at one mean-value k-point, away from Γ, VASP relaxed 32 defect structures with PBEsol, and then, with r²SCAN+rVV10, the best at each charge that the defect held. A relaxation stops, often at its first step in the second functional, once it is predicted to gain under 4 meV more in the first or 8 meV in the second, and that gain is counted. One that runs out of steps may have up to 50 meV left. The size correction (after Kumagai and Oba) uses a static permittivity of 6.9 to 7.0 by axis.", "VASP then ran DD-RSH-CAM on six of the defect's structures and on the perfect cell, with the atoms held. Those are the states that were stable in r²SCAN or might become so, and the hybrid hasn't tested any other charge. The valence-band top is the perfect cell's highest level, moved by r²SCAN's step from its k-point to the true top, and the gap of 4.0 eV is DD-RSH-CAM's by our DFT code. These values leave out spin–orbit coupling, which narrows the ground state's gap by 0.13 eV. DD-RSH-CAM's share of exact exchange falls from 100% at short range to 22% at long range, which is the inverse of the crystal's electronic permittivity, and is half way between at 0.4 Å.", "The remaining notes are on the crystal's structure and ground state.", "The gap in r²SCAN+rVV10 is typically 20 to 30% too narrow, by our tests.", "With spin–orbit coupling a gap in r²SCAN+rVV10 is usually too narrow, so it needn't be nearer the real one than the gap without."], "caution": "Some of these results are doubtful; see the notes after them.", "structure": {"cell": {"a": 7.461, "b": 12.939, "c": 7.452, "beta": 109.3}, "sites": [["Mg", "4a", 0, 0.0824, 0], ["Mg", "4a", 0.0262, 0.239, 0.5018], ["Mg", "4a", 0.031, 0.4057, 0.0222], ["Te", "4a", 0.3934, 0.086, 0.1308], ["Se", "4a", 0.3928, 0.2544, 0.6339], ["Se", "4a", 0.3947, 0.4175, 0.1332]], "relaxed_in": "r²SCAN+rVV10", "starting_structure": "a calculated one from the Alexandria database"}, "values": {"host_band_gap_eV": 4.04, "stable_charges": [2, 0, -2], "transition_levels": [{"charges": "+2/0", "above_valence_band_eV": 1.43, "below_conduction_band_eV": 2.61}, {"charges": "0/-2", "above_valence_band_eV": 3.37, "below_conduction_band_eV": 0.67}]}, "ground_state": {"method": "r²SCAN+rVV10", "program": "our DFT code", "energy_above_hull_meV_per_atom": 27, "magnetic_order": "none"}, "notes_on_the_results": {"notes": ["As the Fermi level rises through the gap, the defect's charge goes from +2 to 0, then −2. (+2/0) lies 1.43 eV above the valence-band top and 2.61 eV below the conduction-band bottom. It takes more than one electron at once (negative U), and there the charge +1 lies 0.20 eV higher. (0/−2) lies 3.37 eV above the valence-band top and 0.67 eV below the conduction-band bottom. It takes more than one electron at once (negative U), and there the charge −1 lies 0.22 eV higher.", "Counting from the valence-band top, the study from r²SCAN+rVV10's energies, in HSE06's gap of 3.2 eV, has (+2/0) at 1.02 eV; (0/−2) at 2.89 eV. That puts (+2/0) 2.23 eV and (0/−2) 0.35 eV below HSE06's conduction-band bottom.", "At a charge of −2, it has 4 Mg at 2.65 to 2.94 Å, and one Te atom has moved 1.8 Å away from it. At a charge of 0, it has 4 Mg at 2.66 to 3.22 Å, 1 Te at 2.73 Å and 1 Se at 3.15 Å, and one Te atom has moved 1.1 Å away from it. At a charge of +2, it has 2 Te at 2.79 Å, 2 Mg at 3.08 to 3.23 Å and 1 Se at 3.16 Å, and one Mg atom has moved 2.3 Å away from it.", "Only its likeliest places were calculated, so a lower one may have been missed. At a charge of +2 it has pushed one Mg so far that it may have taken that atom's site, and left that atom as the interstitial. The two may then cost less apart. Only the nearest neighbours are listed, so longer bonds may be left out."]}, "run_times": {"this_property": ["Our DFT code, r²SCAN DFPT permittivity and Born charges with their ground state (12 atoms, 60 k-points, further k-points of its own for the field's response): 62 s on 16 vCPUs (AMD EPYC).", "Our DFT code, RPA@r²SCAN dielectric matrix at one q-point with its ground state (12 atoms, 3 k-points, 1,416 empty bands, 150 eV screening cutoff): 58 s on 16 vCPUs (AMD EPYC).", "Our DFT code, DD-RSH-CAM single point (12 atoms, 3×3×3 k-mesh): 70 s on 16 vCPUs (AMD EPYC).", "Our DFT code, DD-RSH-CAM's screened stand-in single point with band energies (12 atoms, 3×3×3 k-mesh, bands at 2 k-points): 2.0 min on 16 vCPUs (AMD EPYC).", "Our DFT code, r²SCAN single point, 2 runs (12 atoms): 14 s (3×3×3 k-mesh) and 37 s (5×5×5 k-mesh) on 4 vCPUs (AMD EPYC).", "Our DFT code, r²SCAN single point with band energies (12 atoms, 3×3×3 k-mesh, bands at 77 k-points): 17 s on 16 vCPUs (AMD EPYC).", "Our DFT code, r²SCAN single point with band energies, 2 runs (12 atoms): 19 s (3×3×3 k-mesh, bands at 10 k-points) and 27 s (4×4×4 k-mesh, bands at 4 k-points) on 4 vCPUs (AMD EPYC).", "Our DFT code, HSE06 single point with band energies (12 atoms, 3×3×3 k-mesh, bands at 2 k-points): 2.1 min on 16 vCPUs (AMD EPYC).", "Our DFT code, r²SCAN DFPT Γ-point phonons, permittivity and Born charges with their ground state (12 atoms, 3×3×3 k-mesh, further k-points of its own for the field's response): 74 s on 16 vCPUs (AMD EPYC).", "pydefect, finite-size charge corrections, 35 runs: 2 to 3 s each on 4 vCPUs (AMD EPYC), summing to 94 s.", "Its runs, timed or not, include those on the perfect crystal, and the semilocal search for the defect's structures."]}}